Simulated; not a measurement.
{"formula": "NaAu3TiSe4", "space_group": "P-43m", "property": "refractive index and optical absorption", "method": {"name": "r²SCAN+rVV10 by independent particles, moved to HSE06's gap, without excitons, local fields, phonons or spin–orbit coupling", "program": "dft", "known_error": "In our tests on 54 crystals with direct gaps over 1.2 eV, it missed the refractive index measured below the gap by 3% on average, while Abbe numbers were about a quarter too high, and absorption near the edge was often only half the measured."}, "notes": ["The onsets share the error of HSE06's gap. In our tests on 150 semiconductors to which it gave 1 to 4 eV, HSE06 missed the measured gap by 0.3 eV on average, and was up to about 1 eV too narrow in ionic ones."], "caution": "Some of these results are doubtful; see the notes after them.", "values": {"refractive_index_at_long_wavelengths": 2.85, "electronic_permittivity": 8.11, "refractive_index_at_589_nm": 3.25, "abbe_number": null, "onset_of_direct_absorption_at_1_per_μm_eV": 1.52, "onset_above_band_gap_eV": 0.51, "onset_of_direct_absorption_at_10_per_μm_eV": 2.37, "direct_absorption_at_589_nm_per_μm": 6.7, "efficiency_of_an_ideal_solar_cell_0.5_μm_thick_by_direct_absorption_percent": 18.3}, "structure": {"cell": {"a": 6.115}, "sites": [["Na", "1a", 0, 0, 0], ["Au", "3c", 0, 0.5, 0.5], ["Ti", "1b", 0.5, 0.5, 0.5], ["Se", "4e", 0.2679, 0.2679, 0.2679]], "relaxed_in": "r²SCAN+rVV10", "starting_structure": "a calculated one from the Open Quantum Materials Database"}, "ground_state": {"method": "r²SCAN+rVV10", "program": "dft", "energy_above_hull_meV_per_atom": 130, "magnetic_order": "none"}, "notes_on_the_results": {"notes": ["Every transition is moved up by 0.70 eV, which makes the least direct gap 1.51 eV, as in HSE06. The band gap in HSE06 is 1.01 eV, and without phonons nothing is absorbed between the two.", "The transition across r²SCAN+rVV10's least direct gap, at Γ, is allowed: its Kane energy 2|p|²/m is 3.97 eV, as a mean over polarisations. That is summed over the 3 transitions within about 0.03 eV of the lowest.", "Up to 9 eV, the mean ε₂, smoothed by 0.1 eV, has peaks of 12 at 3.0 eV, 7.9 at 4.1 eV, 6.6 at 4.8 eV and 6.8 at 7.7 eV.", "Light of 589 nm lies above the direct gap, so the index there is the real part of a complex one, which we haven't tested and which can change fast with the wavelength. The index rises by 0.3866 from 656 to 486 nm, for an Abbe number of 5.8, which doesn't count, since the crystal absorbs at or near those wavelengths.", "Sunlight (AM1.5G) offers 47.5 mA/cm² above the band gap of 1.01 eV, of which a film 500 nm thick on a mirror, with no reflection at its front, absorbs 28.0 by direct transitions. With only the radiative loss of a perfect absorber with that gap, a film's efficiency would be 18.3%. With so indirect a gap a real film also absorbs with a phonon's help, as silicon does, and could be far more efficient.", "Spin–orbit coupling, which is left out, narrows the least direct gap by 0.18 eV, and may move the onsets by as much. The absorption at 589 nm could then be much stronger.", "The remaining notes are on the crystal's structure and ground state.", "In r²SCAN+rVV10, a gap as narrow as this crystal's is often half the real one, or less."]}, "run_times": {"this_property": ["HSE06 single point with band energies (9 atoms, 5×5×5 k-mesh, bands at 3 k-points): 43 s on 16 vCPUs (Intel Xeon).", "r²SCAN+rVV10 single point with independent-particle optics (9 atoms, 128 k-points, 118 bands, k·p interpolation between the k-points): 58 s on 4 vCPUs (Intel Xeon).", "r²SCAN+rVV10 single point with independent-particle optics (9 atoms, 128 k-points, 1 k-point for the optics, 20 empty bands): 29 s on 4 vCPUs (Intel Xeon).", "Together these used 17 vCPU-minutes."]}}